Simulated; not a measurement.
{"formula": "BaZn2GaAl", "space_group": "I4mm", "property": "electric field gradients and quadrupole couplings", "method": {"name": "r²SCAN", "program": "dft", "known_error": "In our tests on 74 crystals, 83 quadrupole couplings of various elements lay typically 10% from the measured ones, and within 25% four times in five, though small ones can be far off."}, "notes": ["The gradients are for atoms at rest. Vzz is the tensor's principal value of largest size. A coupling is the size of eQVzz/h, for the isotope's tabulated quadrupole moment Q (Stone, IAEA, INDC(NDS)-0833, 2021)."], "caution": "Some of these results are doubtful; see the notes after them.", "values": {"sites": {"Ba": {"Vzz_1e21_V_per_m2": 3.7, "asymmetry": 0.0, "isotope": "137Ba", "quadrupole_coupling_size_MHz": 21.1, "highest_NQR_line_MHz": 10.6}, "Zn": {"Vzz_1e21_V_per_m2": -2.13, "asymmetry": 0.01, "isotope": "67Zn", "quadrupole_coupling_size_MHz": 6.28, "highest_NQR_line_MHz": 1.88}, "Ga": {"Vzz_1e21_V_per_m2": 1.27, "asymmetry": 0.0, "isotope": "69Ga", "quadrupole_coupling_size_MHz": 5.27, "highest_NQR_line_MHz": 2.64}, "Al": {"Vzz_1e21_V_per_m2": 0.59, "asymmetry": 0.0, "Vzz_axis": "along c (towards a neighbouring Ga)", "isotope": "27Al", "quadrupole_coupling_size_MHz": 2.1, "highest_NQR_line_MHz": 0.629}}}, "structure": {"cell": {"a": 4.535, "c": 10.85}, "sites": [["Ba", "2a", 0, 0, 0], ["Zn", "4b", 0, 0.5, 0.2477], ["Ga", "2a", 0, 0, 0.6219], ["Al", "2a", 0, 0, 0.373]], "relaxed_in": "r²SCAN", "starting_structure": "a calculated one from the Open Quantum Materials Database"}, "ground_state": {"method": "r²SCAN", "program": "dft", "energy_above_hull_meV_per_atom": 53, "magnetic_order": "none"}, "notes_on_the_results": {"notes": ["By Löwdin's projections, Al's p orbital along the axis of Vzz holds 0.82 electrons, and the two across it 0.92 each on average. These counts move charge from anions to cations, so they compare only between sites with like neighbours, and to about 0.03 electron. In our tests an imbalance of under 0.2 electron followed the gradient poorly.", "At Ba, Zn and Ga, a coarser mesh of k-points may change the gradient by up to a quarter, or by 0.04 × 10²¹ V/m² where it is small."]}, "run_times": {"this_property": ["r²SCAN single point with electric field gradients (5 atoms, 3,888 k-points): 14 s on 16 vCPUs (AMD EPYC).", "r²SCAN single point with electric field gradients (5 atoms, 1,600 k-points): 22 s on 4 vCPUs (AMD EPYC).", "r²SCAN single point (5 atoms, 864 k-points): 18 s on 4 vCPUs (AMD EPYC).", "Together these used 6.4 vCPU-minutes."]}}